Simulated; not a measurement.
{"formula": "Fe3Ni2Rh", "space_group": "Cmmm", "property": "magnetocrystalline anisotropy and orbital moments", "method": {"name": "r²SCAN with spin–orbit coupling, in the projected form, by second variation, summed by tetrahedra, without the spins' canting", "program": "dft", "known_error": "On 20 ferromagnetic metals in our tests, given their measured structures and orders, it had the measured easy direction for 16 and the anisotropy constant within a factor of two for 10, but another order can reverse its sign. r²SCAN has no unique form for spins that can tilt. On 60 random magnets with small cells, in the DFT code but with smearing, older PAW data and coarser k-meshes, the spin–orbit part in its multicollinear form, which we trust less, differed from the projected form's by a median of 21%, and had the other sign for 6."}, "notes": ["The anisotropy field is 2K/M, the magnetic hardness is √(K/μ₀M²), and the bound on the energy product is for a coercivity as large as that field.", "The anisotropy is for 0 K, and includes the dipolar energy. We haven't tested the orbital moments against measurements.", "An element's sites are numbered as they come in the structure.", "The remaining notes are on the crystal's structure and ground state.", "r²SCAN puts the magnetic metals Cr, Fe and Co too low in energy beside many of their compounds, so one that has been made can seem unstable, most of all where that element is among its competing phases.", "r²SCAN can give a metal moments that are too large, or that the real one lacks, and can choose the wrong order."], "values": {"anisotropy_constant_MJ_per_m3": 0.58, "anisotropy_energy_meV_per_magnetic_atom": 0.052, "easy_axis": "c", "hard_axis": "b", "direction_is_clear_of_the_k_point_error": true, "anisotropy_field_T": 0.82, "magnetic_hardness_parameter": 0.48, "bound_on_the_energy_product_kJ_per_m3": 639, "spin_magnetisation_T": 1.8, "orbital_moments_μB": {"spins along c": {"Fe1": 0.057, "Fe2": 0.059, "Ni1": 0.048, "Ni2": 0.037, "Ni3": 0.05, "Rh": 0.036}, "spins along a": {"Fe1": 0.054, "Fe2": 0.057, "Ni1": 0.048, "Ni2": 0.046, "Ni3": 0.046, "Rh": 0.038}}}, "structure": {"cell": {"a": 3.693, "b": 11.04, "c": 7.021}, "sites": [["Fe", "4k", 0, 0, 0.2411], ["Fe", "8n", 0, 0.3353, 0.2414], ["Ni", "2b", 0.5, 0, 0], ["Ni", "2c", 0.5, 0, 0.5], ["Ni", "4i", 0, 0.1671, 0], ["Rh", "4j", 0, 0.1616, 0.5]], "relaxed_in": "r²SCAN", "starting_structure": "a calculated one from the Alexandria database"}, "ground_state": {"method": "r²SCAN", "program": "dft", "energy_above_hull_meV_per_atom": 74, "magnetic_order": "ferromagnetic"}, "notes_on_the_results": {"notes": ["Spin–orbit coupling is added to the collinear state by second variation. In r²SCAN the spin moments within atomic spheres are Fe1 3.05, Fe2 3.10, Ni1 0.89, Ni2 0.70, Ni3 0.86, Rh 0.64 μB. The magnetic atoms are taken to be those of Fe1, Fe2, Ni1, Ni2 and Ni3.", "The easiest direction is c. Spins along a cost 0.052 meV per magnetic atom more, and along b, the hardest, 0.064. The barrier between the first two is K = 0.58 MJ/m³, to within about 0.04 from the k-points and how they are summed.", "In meV per magnetic atom, the energy along a less that along c is made of +0.072 from spin–orbit coupling in second variation with smearing, +0.001 from removing the smearing and −0.020 from the dipolar fields between the atoms (without a sample's shape). Half the change in each element's spin–orbit energy is Fe −0.009, Ni +0.005, Rh +0.074. That splits what two elements cause together equally between them, and would add up to the first part if second order were exact.", "Orbital moments are means over a site's atoms, projected on orthogonalised (Löwdin) atomic orbitals, in second variation, and positive where parallel to the atom's spin.", "The dipolar part is summed over the spin density of the run without spin–orbit coupling. It leaves out each atom's field on itself, taking an atom to be all the points that lie nearest to it. With touching spheres as the atoms, it would be −0.019 meV per magnetic atom, in place of −0.020.", "In its projected form, r²SCAN sees the spin density only along the direction that is being tested, so a tilt of the spins away from that direction has no exchange field. Symmetry lets the spins cant when they lie along some of these directions. The projected form leaves out the energy of that canting, which can exceed the whole anisotropy, and reverse its sign.", "The finest k-mesh has 2,400 points. The directions' energies are summed on it by tetrahedra, which have no smearing but converge more slowly with the k-mesh. The density, the spin and orbital moments and the elements' shares have a Gaussian smearing of 0.1 eV. The PAW data and the cutoff, of 561 eV, are the defaults of the DFT code."]}, "run_times": {"this_property": ["r²SCAN single point (12 atoms, 300 k-points, spin-polarised): 31 s on 8 vCPUs (Intel Xeon).", "NumPy and SciPy, dipolar sum over the spin density: 6 s on 8 vCPUs (Intel Xeon).", "r²SCAN single point with force-theorem magnetic anisotropy, continued from the converged state (12 atoms, 300 k-points, 2,400-point k-mesh for the non-self-consistent bands, spin-polarised): 4.9 min on 8 vCPUs (Intel Xeon).", "Together these used 44 vCPU-minutes."]}}